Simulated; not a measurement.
{"formula": "KCdAcBr6", "space_group": "P-31c", "property": "electric field gradients and quadrupole couplings", "method": {"name": "r²SCAN+rVV10", "program": "dft", "known_error": "In our tests on 74 crystals, 83 quadrupole couplings of various elements lay typically 10% from the measured ones, and within 25% four times in five, though small ones can be far off."}, "notes": ["The gradients are for atoms at rest. Vzz is the tensor's principal value of largest size. A coupling is the size of eQVzz/h, for the isotope's tabulated quadrupole moment Q (Stone, IAEA, INDC(NDS)-0833, 2021).", "We haven't compared a gradient at Ac with measurement, so the known error doesn't cover it.", "The values leave out spin–orbit coupling.", "The remaining notes are on the crystal's structure and ground state.", "The gap of a halide in r²SCAN+rVV10 is typically 25 to 35% too narrow, by our tests."], "caution": "Some of these results are doubtful; see the notes after them.", "structure": {"cell": {"a": 7.495, "c": 13.608}, "sites": [["K", "2b", 0, 0, 0], ["Cd", "2c", "1/3", "2/3", 0.25], ["Ac", "2d", "2/3", "1/3", 0.25], ["Br", "12i", 0.0263, 0.375, 0.1288]], "relaxed_in": "r²SCAN+rVV10", "starting_structure": "a calculated one from the Alexandria database"}, "values": {"sites": {"K": {"Vzz_1e21_V_per_m2": 0.121, "asymmetry": 0.0, "isotope": "39K", "quadrupole_coupling_size_MHz": 0.177, "highest_NQR_line_MHz": 0.088}, "Cd": {"Vzz_1e21_V_per_m2": -0.66, "asymmetry": 0.0}, "Ac": {"Vzz_1e21_V_per_m2": 8.13, "asymmetry": 0.0}, "Br": {"Vzz_1e21_V_per_m2": 11.9, "asymmetry": 0.89, "Vzz_axis": "towards a neighbouring Cd", "isotope": "79Br", "quadrupole_coupling_size_MHz": 88.9, "highest_NQR_line_MHz": 50.0}}}, "ground_state": {"method": "r²SCAN+rVV10", "program": "dft", "energy_above_hull_meV_per_atom": 93, "magnetic_order": "none"}, "notes_on_the_results": {"notes": ["By Löwdin's projections, Br's p orbital along the axis of Vzz holds 1.81 electrons, and the two across it 1.85 each on average. These counts move charge from anions to cations, so they compare only between sites with like neighbours, and to about 0.03 electron. In our tests an imbalance of under 0.2 electron followed the gradient poorly.", "Where the asymmetry is near 1, Vzz's sign and axis say little."]}, "run_times": {"this_property": ["r²SCAN+rVV10 single point with electric field gradients (18 atoms, 75 k-points): 48 s on 16 vCPUs (Intel Xeon).", "r²SCAN+rVV10 single point (18 atoms, 75 k-points): 31 s on 16 vCPUs (Intel Xeon).", "Together these used 21 vCPU-minutes."]}}